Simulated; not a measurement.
{"formula": "CsNO2", "space_group": "P3_121", "property": "doping limits", "method": {"name": "r²SCAN supercells of the charged native defects, at one k-point, corrected for their size, and set against HSE06's band edges", "program": "VASP 6.6.1, with our DFT code for the band edges and the permittivity, and pydefect 0.10.1 for the correction", "known_error": "Where two crystals' limits differed by 0.75 eV or more, the one with the lower value had reached the higher measured carrier density in 26 of 26 p-type pairs, mostly against three oxides, and 36 of 47 n-type ones, and in wide gaps the limits can be too hopeful by 0.7 eV or more."}, "notes": ["The limits are from vacancies of Cs, N and O; the vacancy of a whole NO₂ ion; interstitial Cs, N and O; the antisites O on Cs, O on N, Cs on O and N on O. Net charges are in brackets, with any spin. With its electrons paired, each is taken at its usual charges, or, if it has none, at growing charges of both signs, up to one that is too great for it, and beyond 4 only as far as its ions' full charges lead. Unpaired electrons are tried where one of those states has a level for them. A listed state needn't be the defect's stable one anywhere in the gap, and at a high charge may include carriers that the host traps beside it. No molecular ion was calculated as an interstitial. The supercell has 48 atoms, and its images lie 9.9 Å apart. There, at one mean-value k-point, away from Γ, VASP relaxed 60 defect structures with PBEsol, and then, with r²SCAN, each defect's best at each charge that it held. A relaxation stops, often at its first step in the second functional, once it is predicted to gain under 4 meV more in the first or 8 meV in the second, and that gain is counted. One that runs out of steps may have up to 50 meV left. The size correction (after Kumagai and Oba) uses a static permittivity of 6.1 to 6.8 by axis.", "A limit is the Fermi level at which the first of these native defects costs nothing, and says nothing of whether a dopant dissolves or is shallow.", "The remaining notes are on the crystal's structure and ground state.", "The gap in r²SCAN is typically 20 to 30% too narrow, by our tests."], "caution": "Some of these results are doubtful; see the notes after them.", "structure": {"cell": {"a": 5.934, "c": 7.889}, "sites": [["Cs", "3a", 0.303, 0, "1/3"], ["N", "3b", 0.3166, 0, "5/6"], ["O", "6c", 0.1087, 0.4847, 0.0524]], "relaxed_in": "r²SCAN", "starting_structure": "a calculated one from the Materials Project"}, "values": {"host_band_gap_eV": 4.29, "p_type_limit_above_valence_band_eV": 2.86, "n_type_limit_below_conduction_band_eV": 0.05, "growth_for_these_limits": "the one that needs the least gas", "are_only_lower_bounds": true}, "ground_state": {"method": "r²SCAN", "program": "our DFT code", "energy_above_hull_meV_per_atom": 0, "magnetic_order": "none"}, "notes_on_the_results": {"notes": ["Aligned by the mean electrostatic potential, HSE06's valence-band top lies 0.87 eV below r²SCAN's, and its conduction-band bottom 0.64 eV above r²SCAN's, whose gap is 2.79 eV with the supercell's settings. The chemical potentials are bounded by the crystal's competing phases, calculated in our DFT code with r²SCAN at 0 K, and by N₂ and O₂ at 1000 K and 1 bar, with free energies from CODATA and the NIST-JANAF tables. Any lower form of its own formula is ignored.", "p-type limit: 2.86 eV, counted from the valence-band top into the gap. With the Fermi level there, the NO₂ vacancy (+) costs nothing. This is with chemical potentials, counted from the elements at 0 K, of −1.02 eV for Cs, −0.14 eV for N and −1.40 eV for O, in equilibrium with solid CsNO₃ and solid Cs₃NO₄ from the Materials Project. By these energies the crystal can't form from N₂ and O₂ at 1000 K and 1 bar (−1.03 eV for N and −1.10 eV for O), so the growth that needs the least of those gases is taken, whether or not it is the best. For p-type doping it is usually the worst.", "In that growth, with the Fermi level at the valence-band top, the formation energies, in the order in which the donors would pin it, are −2.86 eV for the NO₂ vacancy (+), −1.08 eV for Cs on O (+, spin 1), −0.94 eV for N on O (+), −0.65 eV for the O vacancy (+, spin 1/2), −0.50 eV for the O vacancy (2+), 1.85 eV for interstitial N (2+, spin 1/2), 3.82 eV for interstitial N (3+), 1.80 eV for interstitial N (+) and 2.28 eV for O on N (+). Where a defect costs more at a greater charge, by these energies it never takes that charge with the Fermi level in the gap. For interstitial Cs (+), a lower form of interstitial N (+), Cs on O (3+) and Cs on O (2+) there is only a rough estimate from PBEsol, by which each would pin the Fermi level later. Around the NO₂ vacancy (+), its 8 nearest Cs (at first 3.40 to 3.98 Å away) move by up to 0.3 Å outwards, and its 2 nearest N (at first 4.10 Å away) move about 0.2 Å inwards, counted from where the ion's middle was.", "n-type limit: 0.05 eV, counted from the conduction-band bottom into the gap. With the Fermi level there, the N vacancy (2−, spin 1/2) costs nothing. This is in the same growth.", "In that growth, with the Fermi level at the conduction-band bottom, the formation energies, in the order in which the acceptors would pin it, are −0.11 eV for the N vacancy (2−, spin 1/2), −0.06 eV for interstitial O (2−), −0.02 eV for the Cs vacancy (−), 0.10 eV for O on Cs (−), 0.12 eV for the N vacancy (−), 0.22 eV for N on O (−), 1.03 eV for the N vacancy (3−), 1.99 eV for O on Cs (3−) and 1.12 eV for O on N (−). Where a defect costs more at a greater charge, by these energies it never takes that charge with the Fermi level in the gap. For Cs on O (−) there is only a rough estimate from PBEsol, by which it would pin the Fermi level later. Around the N vacancy (2−, spin 1/2), its 2 nearest O (at first 1.26 Å away) move about 0.35 Å inwards, and two O have formed a bond of 1.50 Å.", "HSE06 often falls short in a gap this wide. DD-RSH-CAM, a hybrid whose exact exchange follows the crystal's screening in r²SCAN, puts the band edges 7.7 eV apart, by our DFT code and without spin–orbit coupling. In oxides that is often 0.5 eV or more too wide. With its edges in place of HSE06's, the same defects would give a p-type limit of 4.94 eV. That can't be trusted across so large a difference, but the limits from HSE06 are probably too hopeful.", "O on Cs (+), O on N (3+), O on N (2+), N on O (3+) and N on O (2+) are left out, since each doesn't hold that charge here, and takes electrons from the valence band or from distant atoms. Interstitial O (−), interstitial O (3−), O on Cs (2−), O on Cs (4−), O on N (3−), O on N (2−), Cs on O (3−), N on O (3−) and N on O (2−) are left out, since each doesn't hold that charge here, and gives electrons to the conduction band or to distant atoms. Whether a defect holds a charge was tested only in PBEsol or r²SCAN, so a state that is left out might be held with the Fermi level between r²SCAN's band edge and HSE06's. The n-type limit lies beyond r²SCAN's own band edge, so such a state could pin the Fermi level sooner. A hole or an electron in a wide orbital that is made of a band's own states is taken to move with that band's edge from r²SCAN to HSE06. The formation energies above include that change, which is 1.73 eV for interstitial N (3+), 1.29 eV for the N vacancy (3−) and 1.29 eV for O on Cs (3−).", "A self-trapped electron in the perfect crystal, which isn't counted here, costs nothing with the Fermi level 1.29 eV below the conduction-band bottom, so by this method it pins the Fermi level there first."]}, "run_times": {"this_property": ["Our DFT code, r²SCAN single point (12 atoms, 36 k-points): 9 s on 4 vCPUs (Intel Xeon).", "Our DFT code, HSE06 single point with band energies (12 atoms, 36 k-points, bands at 3 k-points): 27 s on 16 vCPUs (AMD EPYC).", "Our DFT code, r²SCAN single point with band energies (12 atoms, 100 k-points, bands at 4 k-points): 20 s on 4 vCPUs (Intel Xeon).", "Our DFT code, r²SCAN DFPT Γ-point phonons, permittivity and Born charges with their ground state (12 atoms, 100 k-points, further k-points of its own for the field's response): 17 s on 16 vCPUs (AMD EPYC).", "pydefect, finite-size charge corrections, 80 runs: 1 to 4 s each on 4 vCPUs, summing to 3.1 min.", "Our DFT code, r²SCAN DFPT permittivity and Born charges with their ground state (12 atoms, 100 k-points, further k-points of its own for the field's response): 8 s on 16 vCPUs (AMD EPYC).", "Our DFT code, RPA@r²SCAN dielectric matrix at one q-point with its ground state (12 atoms, 4 k-points, 1,004 empty bands, 150 eV screening cutoff): 24 s on 16 vCPUs (Intel Xeon).", "Our DFT code, DD-RSH-CAM single point (12 atoms, 36 k-points): 32 s on 16 vCPUs (Intel Xeon).", "Our DFT code, DD-RSH-CAM's screened stand-in single point with band energies (12 atoms, 36 k-points, bands at 3 k-points): 81 s on 16 vCPUs (Intel Xeon).", "Its runs, timed or not, include those on the perfect crystal, and any on an element, but not those behind its hull of competing phases."]}}